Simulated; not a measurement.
{"formula": "SrMgIn2Al", "space_group": "I-4m2", "property": "electric field gradients and quadrupole couplings", "method": {"name": "r²SCAN", "program": "dft", "known_error": "In our tests on 74 crystals, 83 quadrupole couplings of various elements lay typically 10% from the measured ones, and within 25% four times in five, though small ones can be far off."}, "notes": ["The gradients are for atoms at rest. Vzz is the tensor's principal value of largest size. A coupling is the size of eQVzz/h, for the isotope's tabulated quadrupole moment Q (Stone, IAEA, INDC(NDS)-0833, 2021).", "Spin–orbit coupling is left out, which can move the gradients at and beside In. In our tests it moved some heavy elements' by next to nothing, and Bi's in Bi₂Se₃ by over half."], "caution": "Some of these results are doubtful; see the notes after them.", "structure": {"cell": {"a": 4.598, "c": 12.429}, "sites": [["Sr", "2a", 0, 0, 0], ["Mg", "2c", 0, 0.5, 0.25], ["In", "4e", 0, 0, 0.3856], ["Al", "2d", 0, 0.5, 0.75]], "relaxed_in": "r²SCAN", "starting_structure": "a calculated one from the Alexandria database"}, "values": {"sites": {"Sr": {"Vzz_1e21_V_per_m2": 2.15, "asymmetry": 0.0, "isotope": "87Sr", "quadrupole_coupling_size_MHz": 15.8, "highest_NQR_line_MHz": 2.64}, "Mg": {"Vzz_1e21_V_per_m2": -1.07, "asymmetry": 0.0, "isotope": "25Mg", "quadrupole_coupling_size_MHz": 5.14, "highest_NQR_line_MHz": 1.54}, "In": {"Vzz_1e21_V_per_m2": -2.0, "asymmetry": 0.94, "isotope": "115In", "quadrupole_coupling_size_MHz": 37.4, "highest_NQR_line_MHz": 5.76}, "Al": {"Vzz_1e21_V_per_m2": -0.63, "asymmetry": 0.0, "Vzz_axis": "along c", "isotope": "27Al", "quadrupole_coupling_size_MHz": 2.22, "highest_NQR_line_MHz": 0.666}}}, "ground_state": {"method": "r²SCAN", "program": "dft", "energy_above_hull_meV_per_atom": 9, "magnetic_order": "none"}, "notes_on_the_results": {"notes": ["By Löwdin's projections, Al's p orbital along the axis of Vzz holds 0.77 electrons, and the two across it 0.78 each on average. These counts move charge from anions to cations, so they compare only between sites with like neighbours, and to about 0.03 electron. In our tests an imbalance of under 0.2 electron followed the gradient poorly.", "At Sr, Mg and In, a coarser mesh of k-points may change the gradient by up to a quarter, or by 0.04 × 10²¹ V/m² where it is small.", "Where the asymmetry is near 1, Vzz's sign and axis say little."]}, "run_times": {"this_property": ["r²SCAN single point with electric field gradients, 2 runs (5 atoms): 15 s (1,600 k-points) and 28 s (3,087 k-points) on 4 vCPUs (AMD EPYC).", "r²SCAN single point (5 atoms, 800 k-points): 12 s on 4 vCPUs (AMD EPYC).", "Together these used 3.7 vCPU-minutes."]}}